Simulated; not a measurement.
{"step": "H in the N vacancy → the vacancy + H on a nearby anion, in a cell of charge +2", "site": "a vacancy of N", "place": "0.1 Å into the Si from interface 1, Si(001) under Si₃N₄", "stack": "Si₃N₄ on Si(001)", "series": ["the reactions of one N vacancy (at N219, a vacancy of N) in a stack of Si₃N₄ on Si(001), by the reagent", "the step H in the N vacancy → the vacancy + H on a nearby anion, in a cell of charge +2, at the N vacancy of amorphous Si₃N₄ in a stack of Si₃N₄ on Si(001), by its depth at interface 1, Si(001) under Si₃N₄"], "model": "The clean cell has 253 atoms and is 11.5 × 11.5 Å in the plane. It repeats 19 Å of Si and 10 Å of amorphous Si₃N₄, with no vacuum. In the plane the Si has r²SCAN's lattice constant (a = 5.444 Å). The film is one small network of about 2.9 g/cm³, which stands in for the glass. 12% of its atoms are H, which its band edges and permittivity leave out. The channel's atoms with one, two and three bonds to N number 1, 6 and 2 at interface 1, and 2, 5 and 3 at interface 2. The cell has one twofold N atom and one fourfold N atom. The cell is one of 48 networks that were annealed by switching bonds under a model of springs, with 18 H atoms on chosen sorts of site. The learned potential PET-MAD relaxed the lowest, and r²SCAN chose among eight for a low energy, a clean gap, a small field in the channel and a usual density. The cell was aged until 47 anneals and pushes with PET-MAD proposed nothing that r²SCAN put 0.01 eV lower. r²SCAN then relaxed its atoms and its period. A real interface has many local structures, and this is only one.", "method": "Plane-wave PAW DFT in our DFT code, with waves that fade out about a cutoff of 510 eV and end at 561, the one k-point (¼, ¼, ¼) and 0.01 eV of Gaussian smearing. A model of springs sketched routes for this step, with its possible partners and the sides from which they meet. A learned potential followed those, and proposed 4 routes. The meta-GGA r²SCAN took a single point at each one's top, and relaxed the ends of each, with all atoms free in a fixed lattice. It ran a climbing-image nudged elastic band of five inner images on 1 of them. The screened hybrid HSE06 then relaxed that route's ends and band again. The values in the double range-separated hybrid HISS are single points on HSE06's structures. A charge's periodic images are removed by this study's own solution of Komsa and Pasquarello's model for layered dielectrics. A band edge is the bulk's in the same functional, lined up by the potential in its layer. Every functional's start, top and end were solved with a search for lower electronic states. This is one step at one site of one model, and another mechanism can be lower. The energies have no vibrations, tunnelling or temperature.", "known_errors": "Against 10 measured activation energies of H₂'s reaction with dangling bonds and of the H's loss, with zero-point terms, HSE06 was 0.35 eV off on average (16% of their size). That missed our marks, but beat predicting no change between like cases. The others' mean misses were: HISS 0.36 eV (17%), r²SCAN 0.39 eV (18%). At the Si and Ge of a channel, its barriers counted from H₂ in the gas were on average 0.33 eV too low (21%), and its energies to free an H atom 0.48 eV too high (18%). Some of the measured barriers count from H₂ dissolved in the oxide, which could move that first error by 0.1 eV (6%) either way. Those are all in Si, SiGe, SiC or SiO₂, and no other material's, passivant's or step's energy was checked. In 162 cases drawn at random, a wider search from another seed found a top over 0.1 eV lower in r²SCAN for 11, by up to 1.05 eV (65% of its barrier). In 124 cases, VASP's r²SCAN barrier on the same structures differed by 0.01 eV on average (0.9%).", "notes": ["In r²SCAN another route's end, with the products placed otherwise, lies 0.47 eV under this one's, so the barrier from there is that much higher.", "In r²SCAN the start has a hole in the stack's own bands, or on atoms further from the site. Its energy then may depend on this thin cell, so no barrier or reaction energy uses it."], "conventions": "The reaction energy is the end's less the start's. Each is this route's own local minimum, with the reactants or the products side by side, and their lowest form can lie well under it. Atoms keep their numbers in the clean stack, but for added ones and the site's own H, which follow those, and z runs across the layers. Each near atom is given in one periodic image, so a bond may cross the cell's edge. An IAO charge is an atom's charge in our DFT code's intrinsic atomic orbitals. This thin cell's gap is wider than the bulk's, so it can hold a carrier on atoms that it would leave in a thick layer.", "bonds_in_HSE06": {"broken": ["Si186–H254"], "formed": ["N229–H254"]}, "barrier_eV": {"HSE06": 2.4, "HISS": 2.65}, "reverse_barrier_eV": {"HSE06": 1.32, "HISS": 1.43, "r²SCAN": 1.2}, "reaction_energy_eV": {"HSE06": 1.08, "HISS": 1.22}, "agreement_of_the_functionals": {"spread_of_the_barrier": "0.25 eV, or 10% of HSE06's barrier", "all_give_the_reaction_energy_one_sign": true}, "paths": {"HSE06": {"distance_along_it_angstrom": [0.0, 0.84, 1.72, 2.32, 3.31, 4.18, 5.31], "uncorrected_energy_eV": [0.0, 0.12, 0.07, 0.0, 0.42, 2.28, 0.96], "lengths_angstrom": {"Si186–H254": [1.52, 1.62, 2.59, 3.01, 2.2, 1.83, 2.26], "N229–H254": [2.48, 2.47, 2.78, 3.0, 2.31, 1.38, 1.03]}}, "r²SCAN": {"distance_along_it_angstrom": [0.0, 0.59, 1.54, 2.38, 3.05, 3.65, 4.3], "uncorrected_energy_eV": [0.0, 0.06, 0.15, 0.81, 2.3, 1.33, 1.09], "lengths_angstrom": {"Si186–H254": [1.51, 1.55, 2.5, 2.0, 1.83, 2.09, 2.26], "N229–H254": [2.48, 2.47, 2.75, 2.13, 1.38, 1.04, 1.03]}}}, "hydrogen's_vibrations_in_r²SCAN": {"moving_atoms_with_all_others_held": ["H254"], "harmonic_modes_per_cm": {"start": [765, 915, 1967], "top": ["1480i", 1111, 1250], "end": [958, 1183, 3212]}, "zero_point_energy_to_add_eV": {"barrier": {"H": -0.08, "D": -0.056}, "reverse_barrier": {"H": -0.186, "D": -0.131}, "reaction_energy": {"H": 0.106, "D": 0.075}}}, "rates": {"about": "Estimates as (kT/h) exp(−barrier/kT), with any zero-point term above, and with no entropy or tunnelling. They are for atoms that already lie as at that end, so the supply of a reactant isn't in them. A barrier under 0.15 eV has none, nor has a path with no top between its ends, or an end that is held or that lies over a dip. The isotope ratio is from the harmonic partition functions of the modes above. An error of 0.1 eV is a factor of 18 at 125 °C, and of 6 at 400 °C.", "forward at 125 °C": {"log10_per_second": {"HSE06": -16.4, "HISS": -19.6}, "spread_in_decades": 3.2, "rate_over_that_with_D_for_every_moving_H": 2.1}, "forward at 400 °C": {"log10_per_second": {"HSE06": -4.2, "HISS": -6.1}, "spread_in_decades": 1.9, "rate_over_that_with_D_for_every_moving_H": 1.7}, "reverse at 125 °C": {"log10_per_second": {"HSE06": -1.4, "HISS": -2.8, "r²SCAN": 0.1}, "spread_in_decades": 2.9, "rate_over_that_with_D_for_every_moving_H": 5.0}, "reverse at 400 °C": {"log10_per_second": {"HSE06": 4.7, "HISS": 3.8, "r²SCAN": 5.6}, "spread_in_decades": 1.8, "rate_over_that_with_D_for_every_moving_H": 2.6}}, "electrons_in_HSE06": {"gap of Si, eV": 1.13, "start": {"iao_charges": {"H254": -0.21, "Si186": 1.3, "Si112": 0.67, "Si109": 0.69, "N229": -1.09}, "localised orbitals over the valence edge of Si": [{"eV": 0.1, "spin": "both", "filling": 0.0, "largest_shares": {"Si112": 0.2, "Si109": 0.19, "H254": 0.05, "N211": 0.04}}]}, "top": {"iao_charges": {"H254": 0.16, "Si186": 1.33, "Si112": 0.32, "Si109": 0.67, "N229": -0.98}, "localised orbitals over the valence edge of Si": [{"eV": 0.36, "spin": "both", "filling": 0.0, "largest_shares": {"Si109": 0.38, "N211": 0.07}}]}, "end": {"iao_charges": {"H254": 0.33, "Si186": 1.06, "Si112": 0.36, "Si109": 0.67, "N229": -0.9}, "localised orbitals over the valence edge of Si": [{"eV": 0.37, "spin": "both", "filling": 0.0, "largest_shares": {"Si109": 0.36, "N211": 0.07}}]}}, "ends_in_HSE06": {"start": [{"atom": "H254", "bonds_angstrom": {"Si186": 1.52}}, {"atom": "Si186", "bonds_angstrom": {"H254": 1.52, "N239": 1.693, "N133": 1.717, "N229": 1.746}, "bond_angles_degrees": [98.8, 102.7, 105.1, 107.7, 110.2, 131.5]}, {"atom": "Si112", "bonds_angstrom": {"N225": 1.703, "Si103": 2.312, "Si104": 2.334}, "bond_angles_degrees": [114.5, 116.0, 123.5]}, {"atom": "Si109", "bonds_angstrom": {"N211": 1.702, "Si100": 2.315, "Si105": 2.43}, "bond_angles_degrees": [107.8, 118.9, 133.0]}, {"atom": "N229", "bonds_angstrom": {"Si186": 1.746, "Si184": 1.763, "Si171": 1.791}, "bond_angles_degrees": [103.0, 126.2, 130.4]}], "end": [{"atom": "H254", "bonds_angstrom": {"N229": 1.028}}, {"atom": "Si186", "bonds_angstrom": {"N239": 1.705, "N133": 1.725, "N229": 1.869}, "bond_angles_degrees": [97.7, 101.1, 124.6]}, {"atom": "Si112", "bonds_angstrom": {"N225": 1.769, "Si103": 2.331, "Si104": 2.465}, "bond_angles_degrees": [98.8, 109.7, 112.9]}, {"atom": "Si109", "bonds_angstrom": {"N211": 1.707, "Si100": 2.313, "Si105": 2.413}, "bond_angles_degrees": [107.8, 119.8, 131.8]}, {"atom": "N229", "bonds_angstrom": {"H254": 1.028, "Si186": 1.869, "Si184": 1.875, "Si171": 1.949}, "bond_angles_degrees": [91.6, 97.0, 98.3, 99.6, 125.7, 133.8]}]}, "near_atoms_in_HSE06_angstrom": {"start": {"H254": [-1.41, 0.46, -0.72], "N229": [-0.51, -0.64, 1.31], "Si186": [-1.62, 0.59, 0.78], "Si112": [-0.01, -0.73, -2.49], "Si184": [-0.85, -1.99, 0.23], "N225": [0.0, -2.01, -1.36], "Si171": [0.58, -0.68, 2.74], "N239": [-1.68, 2.26, 1.07], "H142": [1.93, -1.85, 1.34], "N206": [1.09, 0.97, 2.83], "N133": [-3.21, 0.08, 1.2], "N238": [-2.53, -2.21, -0.06], "N141": [1.91, -1.74, 2.35], "N228": [-0.39, -3.4, 0.95], "Si158": [-3.78, -0.99, 0.03], "Si103": [-2.05, -0.29, -3.5], "N211": [-0.75, 3.92, -0.58], "H134": [-3.8, 0.84, 1.55], "Si109": [-0.17, 3.54, -2.13], "H140": [-2.62, -0.61, 3.28], "Si174": [-2.35, 3.62, 0.21], "N235": [0.02, -1.3, 4.29], "Si168": [-2.39, 2.91, 2.51], "Si117": [-3.93, 0.16, -2.13]}, "top, those over 0.1 Å from the start": {"H254": [0.0, 0.0, 0.0], "N229": [-0.4, -0.6, 1.18], "Si112": [-0.1, -0.42, -2.04], "N133": [-3.14, 0.11, 1.03], "Si158": [-3.77, -1.02, -0.08], "H134": [-3.74, 0.88, 1.32]}, "end, those over 0.1 Å from the start": {"H254": [0.56, -0.34, 0.67], "N229": [-0.29, -0.6, 1.18], "Si186": [-1.45, 0.65, 0.43], "Si112": [-0.25, -0.38, -2.05], "Si184": [-0.84, -2.07, 0.16], "Si171": [0.69, -0.69, 2.87], "N239": [-1.61, 2.27, 0.95], "H142": [1.91, -2.05, 1.46], "N133": [-2.98, 0.08, 1.0], "Si158": [-3.73, -1.0, -0.06], "H134": [-3.53, 0.83, 1.42], "Si168": [-2.34, 2.85, 2.43]}}, "run_times": ["r²SCAN relaxation in our DFT code (253 atoms): 48 s on 16 vCPUs (AMD EPYC).", "r²SCAN single point with a search for lower states in our DFT code, 4 runs (253 atoms): 81 to 2,481 s each on 16 vCPUs (AMD EPYC, AMD EPYC 9755, Intel Xeon, Intel Xeon 6975P-C).", "sketches of the reaction's routes from a model of springs: 3 s on 2 vCPUs (AMD EPYC).", "searches for saddles and their ends with a learned potential, and not DFT (253 atoms): 44 s on one shared H100.", "r²SCAN single point in our DFT code, 4 runs (253 atoms): 28 to 121 s each on 16 vCPUs (AMD EPYC, Intel Xeon).", "r²SCAN relaxation of a reaction's end in our DFT code, 8 runs (253 atoms): 56 to 141 s each on 16 vCPUs (AMD EPYC, Intel Xeon).", "r²SCAN elastic band in our DFT code (253 atoms): 593 s on 16 vCPUs (AMD EPYC).", "HSE06 relaxation in our DFT code (253 atoms): 280 s on 16 vCPUs (AMD EPYC).", "HSE06 single point with a search for lower states in our DFT code, 4 runs (253 atoms): 389 to 662 s each on 32 vCPUs (AMD EPYC, Intel Xeon).", "HSE06 relaxation of a reaction's end in our DFT code, 2 runs (253 atoms): 231 to 411 s each on 16 vCPUs (AMD EPYC, Intel Xeon 6975P-C).", "HSE06 elastic band in our DFT code (253 atoms): 4,446 s on 32 vCPUs (Intel Xeon).", "HISS single point with a search for lower states in our DFT code, 4 runs (253 atoms): 376 to 1,099 s each on 32 vCPUs (AMD EPYC, AMD EPYC 9755, Intel Xeon).", "r²SCAN displacements of hydrogen in our DFT code, 3 runs (253 atoms): 105 to 342 s each on 16 vCPUs (AMD EPYC, Intel Xeon, Intel Xeon 6975P-C)."]}